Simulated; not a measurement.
{"formula": "Zr3Ni4Bi2Sb2", "space_group": "I-42m", "property": "large polarons", "method": {"name": "r²SCAN, by Fröhlich's model and Feynman's solution of it, from the band masses, the Born charges and the vibrations at Γ", "program": "dft", "known_error": "In our tests on six simple semiconductors and halides, the electrons' coupling lay within 20% of the value that follows from measurements in five (listed by Devreese, arXiv:cond-mat/0004497) and was half of it in CuCl (whose measured phonon we took from memory), and holes, edges of d or f bands and compounds of Pb, Bi or Po weren't tested."}, "notes": ["Spin–orbit coupling is left out. Where an edge is made of the levels of Bi or Sb, other than s levels, it can change that carrier's mass severalfold, and the other values change with the mass.", "Masses are in electron masses, at the polar phonons' energy from each band edge, and α is the Fröhlich coupling. The model leaves out short-range forces, which can trap a carrier whatever its α.", "Here k is in the reciprocal vectors of the cell that is given.", "The remaining notes are on the crystal's structure and ground state.", "Without spin–orbit coupling, the gap in r²SCAN of a compound of Pb, Bi or Po can be far wider than the real one, as it is in PbTe and Bi₂Te₃."], "caution": "Some of these results are doubtful; see the notes after them.", "values": {"electron_frohlich_coupling": 0.155, "electron_polaron_binding_meV": 4.6, "electron_polaron_mass_m_e": 0.63, "hole_frohlich_coupling": 0.167, "hole_polaron_binding_meV": 5.0, "hole_polaron_mass_m_e": 0.62, "mean_longitudinal_polar_phonon_meV": 30}, "structure": {"cell": {"a": 6.12, "c": 12.205}, "sites": [["Zr", "2a", 0, 0, 0], ["Zr", "4d", 0, 0.5, 0.25], ["Ni", "8i", 0.2379, 0.2379, 0.1334], ["Bi", "4c", 0, 0.5, 0], ["Sb", "4e", 0, 0, 0.2619]], "relaxed_in": "r²SCAN", "starting_structure": "a calculated one from the Open Quantum Materials Database"}, "ground_state": {"method": "r²SCAN", "program": "dft", "energy_above_hull_meV_per_atom": 0, "magnetic_order": "none"}, "notes_on_the_results": {"notes": ["ε∞ is 19.01 and ε₀ is 23.0, and 1/ε∞ − 1/ε₀, as a mean over directions, is 0.00911. The longitudinal polar modes that screen most lie at about 30 meV.", "Electrons, at the zone-boundary point k = (0, 0, 1): the conductivity mass is 0.61, and α uses ⟨√m⟩² = 0.63. Summed over the polar modes, α is 0.15, and with a mean phonon of 30 meV the length √(ħ/2mω) is 14.2 Å. The polaron is bound by 4.6 meV, and its mass is 0.63.", "Holes, at the zone-boundary point k = (0.5, 0.5, 0): the conductivity mass is 0.60, and α uses ⟨√m⟩² = 0.74. Summed over the polar modes, α is 0.17, and with a mean phonon of 30 meV the length √(ħ/2mω) is 13.1 Å. The polaron is bound by 5.0 meV, and its mass is 0.62. With the band's anisotropy, the coupling is taken to add to the polaron's mass as α = 0.23 would in a round band. By direction and band, the masses run from about 0.33 to 4.7 or more, so one mass stands for them only roughly.", "With so narrow a calculated gap, ε∞ and a light band's mass can be far off, and the polarons' values with them."]}, "run_times": {"this_property": ["r²SCAN DFPT Γ-point phonons, permittivity and Born charges with their ground state (11 atoms, 5×5×5 k-mesh, further k-points of its own for the field's response): 3.5 min on 16 vCPUs (Intel Xeon).", "r²SCAN single point with band energies, 5 runs (11 atoms, 5×5×5 k-mesh): from 27 s (bands at 7 k-points) to 1.7 min (bands at 49 k-points) on 4 vCPUs (Intel Xeon), summing to 4.6 min.", "Together these used 75 vCPU-minutes."]}}